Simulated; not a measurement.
{"formula": "CeIr2Ge2", "space_group": "P4/nmm", "property": "surface energy and work function", "of": {"face": "(0 0 1)", "terminations": ["half a plane of Ce, with Ir at 1.18 Å beneath it as cut", "half a plane of Ce, with Ge at 1.26 Å beneath it as cut"]}, "method": {"name": "r²SCAN on a slab", "program": "dft"}, "notes": ["The cut leaves half of one plane on each side, and a face that ends in a whole plane can have very different values.", "The cut breaks 22.1 Ce–Ge (3.25 to 3.26 Å), 22.1 Ce–Ir (3.23 to 3.34 Å) and 5.5 Ir–Ge (2.43 Å) bonds per nm², for the two new faces together.", "The slab's two sides differ, so its energy and stress are their means, and any pair of numbers is in the order of the terminations.", "The slab is bare and stoichiometric. A learned potential (PET-OMat) chose its cut and starting positions, from which r²SCAN relaxed it, with its middle held.", "The values leave out spin–orbit coupling.", "The remaining notes are on the crystal's structure and ground state.", "r²SCAN leaves the 4f electron of trivalent Ce at the Fermi level, which can make an insulator a metal. A partly filled 4f shell has several states in r²SCAN, and a calculation can end in one that is up to 0.1 eV per atom above the lowest.", "r²SCAN can give a metal moments that are too large, or that the real one lacks, and can choose the wrong order."], "caution": "Some of these results are doubtful; see the notes after them.", "values": {"mean_surface_energy_J_per_m2": null, "work_function_eV": null}, "structure": {"origin_choice": 2, "cell": {"a": 4.255, "c": 10.076}, "sites": [["Ce", "2c", 0.25, 0.25, 0.2556], ["Ir", "2a", 0.75, 0.25, 0], ["Ir", "2c", 0.25, 0.25, 0.6278], ["Ge", "2b", 0.75, 0.25, 0.5], ["Ge", "2c", 0.25, 0.25, 0.8693]], "relaxed_in": "r²SCAN", "starting_structure": "a measured one from the Crystallography Open Database", "slab": {"atoms": 40, "thickness_A": 20.2, "surface_cell": {"a": 4.25, "b": 8.51, "gamma": 90.0}}}, "ground_state": {"method": "r²SCAN", "program": "dft", "energy_above_hull_meV_per_atom": 0, "magnetic_order": "ferromagnetic", "kind_of_order_is_decided_in_this_method": false}, "notes_on_the_results": {"notes": ["Those differ slightly, which adds to the error of any difference between the runs, and can by itself fail a check.", "The slab, or the cell that it's set against, may not have kept the crystal's state of spins and orbitals. So its figures are unreliable, and none is given as a value.", "The remaining notes are on the crystal's structure and ground state.", "Learned potentials relaxed some other structures of this formula and put them higher, and DFT didn't calculate them, so one may still be lower.", "The magnetic order is undecided, since the lowest states are too close to rank with confidence."], "on_the_method": {"known_error": "None applies, since it gives no value."}}, "run_times": {"this_property": ["The learned potential PET-OMat, first guess at the structure, which DFT may not use (10 atoms): 7 s on 4 vCPUs (AMD EPYC).", "The learned potential PET-OMat, screening and relaxations of candidate slabs, 3 runs (at most 96 atoms): from 24 s (1 face) to 3.8 min (13 faces) on 16 vCPUs (AMD EPYC), summing to 4.8 min.", "r²SCAN relaxation in a fixed cell, with its SCF unconverged (50 atoms, 24 k-points, spin-polarised, cell with vacuum, 3 steps): 48 min on 16 vCPUs (AMD EPYC 9R45).", "r²SCAN relaxation in a fixed cell (50 atoms, 24 k-points, spin-polarised, cell with vacuum, 11 steps): 7.0 h on 32 vCPUs (Intel Xeon).", "r²SCAN relaxation in a fixed cell, 3 runs (spin-polarised, cell with vacuum): from 11 min (20 atoms, 81 k-points, 4 steps) to 81 min (40 atoms, 45 k-points, 5 steps) on 16 vCPUs, summing to 1.8 h.", "r²SCAN single point, with its SCF unconverged, 2 runs (spin-polarised, cell with vacuum): 62 min (50 atoms, 45 k-points) and 2.0 h (40 atoms, 91 k-points) on 16 vCPUs (Intel Xeon).", "r²SCAN single point, 2 runs (spin-polarised, cell with vacuum): 2.8 h (50 atoms, 45 k-points) and 3.2 h (40 atoms, 91 k-points) on 32 vCPUs (Intel Xeon).", "r²SCAN single point (20 atoms, 169 k-points, spin-polarised, cell with vacuum): 48 min on 16 vCPUs (Intel Xeon).", "r²SCAN single point (30 atoms, 78 k-points, spin-polarised, cell with vacuum): 6.0 min on one H100 GPU.", "r²SCAN single point, 3 runs (spin-polarised): from 37 s (10 atoms, 1,183 k-points) to 2.9 min (10 atoms, 1,170 k-points) on 16 vCPUs (Intel Xeon), summing to 5.4 min.", "r²SCAN single point (10 atoms, 1,248 k-points, spin-polarised): 4.9 min on 4 vCPUs (AMD EPYC 7R13).", "Together these used 521 vCPU-hours and 6.0 min of an H100.", "These runs were for 4 cuts of its faces together."]}}